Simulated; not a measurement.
{"formula": "La2PdPtO6", "space_group": "C2/m", "property": "phonon spectrum", "method": {"name": "harmonic phonons by finite displacements in r²SCAN", "program": "Our DFT code for the forces and phonopy 4.13 for the interpolation, with our own scripts for the force constants and sums", "known_error": "In our tests of r²SCAN, 11 of 136 crystals with a measured structure had an imaginary mode, and in 7 crystals whose lowest mode was at 20i to 73i cm⁻¹, VASP's lay within 9 cm⁻¹ of it."}, "notes": ["The force constants are from frozen waves at 6 distinct wavevectors, on a superlattice that is at least 10 Å across.", "The LO–TO splitting is from Born charges and ε∞ found by perturbation theory in our DFT code with r²SCAN.", "The optical frequencies at Γ are without the shift of the longitudinal modes.", "The zone's boundary is listed only where a wave doubles the cell.", "The dispersion's lines are in the reciprocal axes of the conventional cell, and run from Γ up to the wave that doubles the primitive cell. A point with * is interpolated, which is least sure for the lowest branches, and can make a real mode imaginary. At ζ = 0 the longitudinal modes have their shift for that direction.", "A negative frequency is an imaginary one.", "Wavevectors q are in the reciprocal axes of the conventional cell.", "The values leave out spin–orbit coupling."], "caution": "Some of these results are doubtful; see the notes after them.", "structure": {"cell": {"a": 10.638, "b": 5.369, "c": 5.138, "beta": 112.42}, "sites": [["La", "4i", 0.2344, 0, 0.7194], ["Pd", "2a", 0, 0, 0], ["Pt", "2d", 0, 0.5, 0.5], ["O", "4i", 0.3048, 0, 0.2145], ["O", "8j", 0.0805, 0.2487, 0.3144]], "relaxed_in": "r²SCAN", "starting_structure": "a calculated one from the Alexandria database"}, "values": {"has_imaginary_modes": true, "most_imaginary_frequency_cm-1": -44, "most_imaginary_at": "q = (1, 0, 0)", "highest_frequency_cm-1": 669, "optical_frequencies_at_gamma_cm-1": [91, 107, 128, 130, 149, 162, 168, 194, 215, 228, 234, 264, 278, 303, 334, 357, 407, 418, 467, 495, 506, 529, 574, 602, 617, 625, 653], "highest_longitudinal_frequency_at_gamma_cm-1": 669, "frequencies_at_zone_boundary_cm-1": {"q = (1, 0, 0)": [-44, 63, 79, 91, 106, 142, 145, 152, 153, 156, 157, 204, 222, 236, 265, 305, 308, 318, 378, 406, 416, 475, 484, 496, 590, 597, 602, 614, 625, 654], "q = (0, 0, 1/2)": [41, 56, 86, 104, 109, 128, 144, 149, 150, 166, 174, 174, 197, 255, 275, 296, 299, 331, 366, 424, 433, 447, 469, 501, 551, 590, 611, 630, 651, 666], "q = (1/2, 1/2, 0)": [62, 74, 100, 115, 123, 132, 142, 151, 160, 164, 176, 196, 241, 261, 295, 313, 315, 329, 362, 367, 454, 454, 459, 489, 543, 577, 614, 637, 646, 649], "q = (1/2, 1/2, 1/2)": [64, 67, 78, 105, 111, 114, 130, 145, 166, 169, 211, 215, 226, 284, 290, 302, 318, 329, 354, 384, 421, 464, 512, 522, 543, 586, 609, 614, 641, 645], "q = (1, 0, 1/2)": [66, 82, 85, 107, 117, 139, 144, 144, 160, 161, 165, 205, 215, 248, 267, 284, 285, 325, 386, 426, 435, 444, 472, 510, 532, 583, 610, 629, 650, 655]}, "dispersion_cm-1": {"(ζ, 0, 0)": {"ζ = 0": [0, 0, 0, 91, 107, 128, 131, 154, 168, 194, 201, 215, 228, 237, 264, 278, 303, 334, 357, 407, 419, 467, 495, 519, 574, 602, 602, 625, 628, 653], "ζ = 1/2*": [15, 43, 76, 83, 98, 122, 131, 153, 161, 186, 188, 208, 220, 235, 266, 294, 305, 323, 369, 407, 418, 471, 496, 501, 578, 602, 603, 620, 625, 654], "ζ = 1": [-44, 63, 79, 91, 106, 142, 145, 152, 153, 156, 157, 204, 222, 236, 265, 305, 308, 318, 378, 406, 416, 475, 484, 496, 590, 597, 602, 614, 625, 654]}, "(0, ζ, 0)": {"ζ = 0": [0, 0, 0, 107, 128, 130, 134, 149, 162, 168, 194, 217, 228, 234, 264, 281, 334, 347, 357, 407, 418, 467, 497, 506, 529, 574, 617, 625, 653, 655], "ζ = 1/2*": [40, 94, 100, 108, 116, 132, 146, 152, 162, 162, 175, 198, 240, 260, 301, 301, 325, 333, 352, 371, 452, 457, 471, 478, 539, 580, 614, 638, 644, 651], "ζ = 1": [-44, 63, 79, 91, 106, 142, 145, 152, 153, 156, 157, 204, 222, 236, 265, 305, 308, 318, 378, 406, 416, 475, 484, 496, 590, 597, 602, 614, 625, 654]}, "(0, 0, ζ)": {"ζ = 0": [0, 0, 0, 91, 107, 128, 137, 156, 168, 172, 194, 215, 228, 234, 264, 278, 303, 357, 365, 407, 435, 467, 495, 526, 538, 574, 602, 625, 653, 669], "ζ = 1/4*": [21, 58, 86, 99, 104, 122, 132, 141, 159, 167, 186, 194, 219, 237, 280, 286, 296, 344, 364, 415, 430, 472, 476, 506, 555, 578, 606, 628, 651, 668], "ζ = 1/2": [41, 56, 86, 104, 109, 128, 144, 149, 150, 166, 174, 174, 197, 255, 275, 296, 299, 331, 366, 424, 433, 447, 469, 501, 551, 590, 611, 630, 651, 666]}}, "density_of_states": {"bin_width_cm-1": 40, "percent_of_modes": [1, 6, 10, 12, 8, 7, 4, 8, 5, 4, 4, 5, 5, 3, 4, 7, 6], "percent_imaginary": 0.1}, "mean_frequency_cm-1": null, "zero_point_energy_meV_per_atom": null, "vibrational_entropy_J_per_K_mol_atoms": null, "isochoric_heat_capacity_J_per_K_mol_atoms": null}, "ground_state": {"method": "r²SCAN", "program": "our DFT code", "energy_above_hull_meV_per_atom": 58, "magnetic_order": "none"}, "notes_on_the_results": {"notes": ["There are imaginary modes at 1 of the 6 wavevectors that were calculated. The lowest calculated mode is 44i cm⁻¹ at the zone-boundary point q = (1, 0, 0). It has 73% of its kinetic energy on La and 27% on O, and moves the atoms mostly along b. O moves furthest. So the crystal would distort at 0 K, unless zero-point motion prevents it. Heat can make such a structure stable, which harmonic phonons can't show.", "The sums over the modes don't count as values, since they need every mode to be real. With every imaginary mode taken as a real one of the same size, the sums over the zone give a mean frequency of 318 cm⁻¹, a zero-point energy of 59.2 meV per atom, and at 298 K an entropy of 22.9 and a heat capacity of 19.9 J/(K·mol of atoms).", "The remaining notes are on the crystal's structure and ground state.", "In our tests on compounds of Rh, Ir, Pd, Pt or Au with oxygen or a halogen, so narrow a gap in r²SCAN was typically 45 to 65% narrower than HSE06's, which may itself be too wide."]}, "run_times": {"this_property": ["Our DFT code, r²SCAN single point, 85 runs: from 9 s (10 atoms, 480 k-points) to 45 s (20 atoms, 240 k-points) on 16 vCPUs, summing to 43 min.", "Our DFT code, r²SCAN DFPT permittivity and Born charges with their ground state (10 atoms, 180 k-points, further k-points of its own for the field's response): 38 s on 16 vCPUs (AMD EPYC).", "phonopy, phonon spectrum and thermal properties from given force constants (10 atoms): 5 s on 4 vCPUs (AMD EPYC).", "phonopy, phonon density of states from given force constants (10 atoms): 3 s on 4 vCPUs (AMD EPYC).", "phonopy, phonon dispersion from given force constants (10 atoms): 2 s on 4 vCPUs (AMD EPYC).", "Together these used 12 vCPU-hours."]}}